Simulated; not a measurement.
{"formula": "C5H7N9", "space_group": "Pc", "property": "spin–orbit splittings at the band edges", "method": {"name": "r²SCAN with spin–orbit coupling", "program": "dft", "known_error": "In our tests on 11 semiconductors with no atom heavier than tellurium, r²SCAN's split-off energies were typically 5% under the measured ones (in Carrier and Wei, arXiv:cond-mat/0403409), while its gaps are usually too narrow, and its spin splittings have had only one test against measurement (Sakano et al., arXiv:1205.3005)."}, "notes": ["The bands, and so the gap, were made self-consistent with spin–orbit coupling, with no atom moved.", "Coordinates of k are in the reciprocal axes of the conventional cell.", "The remaining notes are on the crystal's structure and ground state.", "In a crystal of molecules, the gap in r²SCAN+rVV10 was typically 35 to 45% narrower than by G₀W₀ in our tests."], "values": {"r²SCAN_gap_without_the_coupling_eV": 3.63, "r²SCAN_gap_with_the_coupling_eV": 3.63, "valence_top_at": "near k = (0.5, 0, −0.25)", "conduction_bottom_at": "zone-boundary point k = (0.5, 0, 0)", "valence_spin_splitting_meV": 1, "conduction_spin_splitting_meV": 0, "conduction_spin_splitting_coefficient_α_eV_Å": "under 0.05"}, "structure": {"cell": {"a": 8.734, "b": 7.221, "c": 6.778, "beta": 103.26}, "sites": [["C", "2a", 0, 0.0163, 0], ["C", "2a", 0.0343, 0.3989, 0.6049], ["C", "2a", 0.4715, 0.3255, 0.5479], ["C", "2a", 0.8915, 0.1245, 0.4242], ["C", "2a", 0.9096, 0.3137, 0.4676], ["H", "2a", 0.2868, 0.2494, 0.318], ["H", "2a", 0.309, 0.0571, 0.9597], ["H", "2a", 0.3395, 0.4577, 0.9232], ["H", "2a", 0.4475, 0.0245, 0.8318], ["H", "2a", 0.5208, 0.3983, 0.0907], ["H", "2a", 0.6304, 0.1305, 0.6848], ["H", "2a", 0.672, 0.3615, 0.7626], ["N", "2a", 0.0977, 0.1222, 0.067], ["N", "2a", 0.1403, 0.4588, 0.7215], ["N", "2a", 0.3693, 0.2035, 0.4393], ["N", "2a", 0.4082, 0.015, 0.4557], ["N", "2a", 0.4409, 0.4952, 0.0209], ["N", "2a", 0.5966, 0.2657, 0.6829], ["N", "2a", 0.6946, 0.2705, 0.2459], ["N", "2a", 0.7551, 0.1028, 0.2848], ["N", "2a", 0.7842, 0.4006, 0.3527]], "relaxed_in": "r²SCAN+rVV10", "starting_structure": "a measured one from the Crystallography Open Database"}, "ground_state": {"method": "r²SCAN+rVV10", "program": "dft", "energy_above_hull_meV_per_atom": 252, "magnetic_order": "none"}, "notes_on_the_results": {"notes": ["Without the coupling, neither edge is a threefold level that lies clear of the other bands, so no split-off energy is given.", "Spins at the valence edge: the band's two branches lie 1.0 meV apart. The edge is a valley away from the k-points at which time reversal makes them meet, so it has no linear coefficient.", "Spins at the conduction edge: the band's two branches lie within 1 meV of each other. Near the zone-boundary point k = (0.5, 0, 0) they have no splitting that is linear in k, or one with a coefficient under 0.05 eV Å.", "The remaining notes are on the crystal's structure and ground state.", "Its volume ends 6% smaller than in the measured structure from which it began. The calculation leaves out thermal and zero-point expansion."]}, "run_times": {"this_property": ["r²SCAN single point (42 atoms, 24 k-points): 19 s on 4 vCPUs (AMD EPYC).", "r²SCAN single point (42 atoms, 90 k-points): 14 s on 16 vCPUs (AMD EPYC).", "r²SCAN single point with band energies, 2 runs (42 atoms, 24 k-points): 10 s (bands at 27 k-points) and 19 s (bands at 77 k-points) on 16 vCPUs (AMD EPYC).", "r²SCAN+SOC single point with band energies (42 atoms, 24 k-points, with a search for the band edges over many further k-points): 1.8 min on 16 vCPUs (AMD EPYC).", "Together these used 41 vCPU-minutes."]}}